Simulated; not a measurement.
{"formula": "InSiTe", "space_group": "R-3m", "property": "refractive index and optical absorption", "method": {"name": "r²SCAN+rVV10 by independent particles, moved to HSE06's gap, without excitons, local fields, phonons or spin–orbit coupling", "program": "dft", "known_error": "In our tests on 54 crystals with direct gaps over 1.2 eV, it missed the refractive index measured below the gap by 3% on average, while Abbe numbers were about a quarter too high, and absorption near the edge was often only half the measured."}, "notes": ["Local fields would lower the index and the absorption most for light polarised perpendicular to its layers. In our tests on four layered semiconductors, that index less the one within the layers was 0.2 to 0.6 too high, so a large birefringence may be half the real one, and a small one many times too small or of the wrong sign. If p, d or f levels of Te form a band edge, spin–orbit coupling mixes them, which can brighten a weak or forbidden transition, though not one that parity forbids.", "Coordinates of k are in the reciprocal axes of the conventional cell.", "The remaining notes are on the crystal's structure and ground state.", "Without spin–orbit coupling, a narrow gap in r²SCAN+rVV10 of a compound of Sb, Te, Hg or Tl can be too wide as well as too narrow.", "With spin–orbit coupling a gap in r²SCAN+rVV10 is usually too narrow, so it needn't be nearer the real one than the gap without."], "caution": "Some of these results are doubtful; see the notes after them.", "values": {"refractive_index_at_long_wavelengths": 3.13, "electronic_permittivity": 9.79, "refractive_index_at_589_nm": 3.72, "refractive_index_at_589_nm_by_polarisation": {"across c": 3.64, "along c": 3.88}, "birefringence_at_long_wavelengths": 0.054, "birefringence_at_589_nm": 0.241, "abbe_number": null, "onset_of_direct_absorption_at_1_per_μm_eV": 2.04, "onset_above_band_gap_eV": 1.13, "onset_of_direct_absorption_at_10_per_μm_eV": 2.52, "direct_absorption_at_589_nm_per_μm": 1.9, "efficiency_of_an_ideal_solar_cell_0.5_μm_thick_by_direct_absorption_percent": 11.4}, "structure": {"cell": {"a": 4.104, "c": 36.788}, "sites": [["In", "6c", 0, 0, 0.2463], ["Si", "6c", 0, 0, 0.1761], ["Te", "6c", 0, 0, 0.3799]], "relaxed_in": "r²SCAN+rVV10", "starting_structure": "a guess, made by putting other elements into a structure that a learned potential had relaxed, and scaling its cell"}, "ground_state": {"method": "r²SCAN+rVV10", "program": "dft", "energy_above_hull_meV_per_atom": 100, "magnetic_order": "none"}, "notes_on_the_results": {"notes": ["Every transition is moved up by 0.30 eV, which makes the least direct gap 0.91 eV, as in HSE06. That is also its band gap.", "The transition across r²SCAN+rVV10's least direct gap, at the zone-boundary point k = (0, 0, 1.5), is weak: its Kane energy 2|p|²/m is 0.16 eV, as a mean over polarisations (0.00 across c and 0.49 along c). The first transition at that point whose mean Kane energy is 1 eV or more lies 1.13 eV higher.", "Direct absorption that is under 1 per μm, but can still matter in a thick piece, begins at the least direct gap of 0.91 eV.", "Up to 8 eV, the mean ε₂, smoothed, has peaks of 24 at 3.9 eV and 20 at 4.7 eV.", "Light of 589 nm lies above the direct gap, so the index there is the real part of a complex one, which we haven't tested and which can change fast with the wavelength. The mean index rises by 0.6042 from 656 to 486 nm, for an Abbe number of 4.5, which doesn't count, since the crystal absorbs at or near those wavelengths.", "Sunlight (AM1.5G) offers 52.1 mA/cm² above the band gap of 0.91 eV, of which a film 500 nm thick on a mirror, with no reflection at its front, absorbs 20.6. With only the radiative loss of a perfect absorber with that gap, a film's efficiency would be 11.4%.", "Spin–orbit coupling, which is left out, narrows the least direct gap by 0.13 eV, and may move the onsets by as much.", "The onsets share the error of HSE06's gap. In our tests on 27 semiconductors to which it gave under 1 eV, HSE06 missed the measured gap by 0.2 eV on average.", "The remaining notes are on the crystal's structure and ground state.", "The crystal's relaxation moved far from the starting structure."]}, "run_times": {"this_property": ["HSE06 single point with band energies (6 atoms, 100 k-points, bands at 1 k-point): 21 s on 16 vCPUs (AMD EPYC).", "r²SCAN+rVV10 single point with independent-particle optics, 2 runs (6 atoms, 196 k-points): 13 s (1 k-point for the optics, 11 empty bands) and 91 s (32 empty bands) on 4 vCPUs (AMD EPYC).", "Together these used 13 vCPU-minutes."]}}